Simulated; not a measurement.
{"formula": "Y4TeSe3", "space_group": "Pm-3m", "property": "optical response and colour of a metal", "method": {"name": "r²SCAN+rVV10", "program": "dft", "known_error": "In our tests on 21 metals, its reflectance near 633 nm missed the measured one by 4 percentage points in the median, but by 19 to 28 in copper, TiN and AuAl₂, and in an earlier test by 38 in VN."}, "notes": ["The spectrum is that of independent particles, without local fields or spin–orbit coupling. The free electrons' damping isn't calculated, but taken as 0.1 eV. The transitions between bands are smeared by 0.1 eV, and their lifetimes, which would smooth peaks and dips, are left out.", "A reflectance is a flat surface's at normal incidence, and the colour is that of its mirror reflection in daylight. They and ε are means over polarisations. The film is free-standing and has that mean ε, and the sunlight is AM1.5G. The sphere is far smaller than the wavelength, and a value for a range is a mean over photon energy. The dip is the lowest clear local minimum from 390 to 750 nm, and its place is only rough.", "The lowest plasmon is taken as the first energy at which ε₁ rises through zero with an ε₂ under 2, or under 5 if that zero is sharp. The strongest peak of energy loss can lie far higher."], "structure": {"cell": {"a": 5.853}, "sites": [["Y", "1a", 0, 0, 0], ["Y", "3c", 0, 0.5, 0.5], ["Te", "1b", 0.5, 0.5, 0.5], ["Se", "3d", 0.5, 0, 0]], "relaxed_in": "r²SCAN+rVV10", "starting_structure": "a calculated one from the Alexandria database"}, "values": {"unscreened_plasma_energy_of_free_electrons_eV": 6.02, "lowest_plasmon_eV": 2.67, "interband_onset_eV": null, "width_of_clear_window_above_plasmon_eV": 0.0, "reflectance_percent": {"450 nm": 13, "550 nm": 47, "633 nm": 72, "650 nm": 75}, "permittivity_at_633_nm": {"ε1": -4.6, "ε2": 2.1}, "dip_in_reflectance": {"wavelength_nm": 410, "reflectance_percent": 6}, "interband_ε2": {"0.5 eV": 6.4, "0.75 eV": 3.2, "1 eV": 2.3, "1.25 eV": 2.0, "1.5 eV": 2.0, "2 eV": 1.6, "3 eV": 1.2, "5 eV": 6.9}, "plasmonic_quality_−ε1/ε2_at_633_nm": 2.2, "colour_CIELAB": {"L*": 76, "a*": 7, "b*": 50, "C*": 50}, "sunlight_absorbed_by_an_opaque_piece_percent": 32, "daylight_through_a_10_nm_film_percent": 77, "absorption_of_a_small_sphere_in_water_um2_per_um3": {"400 to 700 nm": 49, "700 to 1350 nm": 5.6}, "mean_interband_ε2_from_800_to_2500_nm": 2.8}, "ground_state": {"method": "r²SCAN+rVV10", "program": "dft", "energy_above_hull_meV_per_atom": 80, "magnetic_order": "none"}, "notes_on_the_results": {"notes": ["With the transitions between bands, the lowest plasmon lies at 2.67 eV, where the mean ε₁ rises through zero and ε₂, with the free electrons' part, is 1.7.", "Up to 8 eV, the mean ε₂ of the transitions between bands has a local peak of 8.7 at 5.8 eV. It is already over 1 at 0.3 eV, the lowest energy that is looked at, so no onset is given. But it falls under 1 higher up. Counting only energies below 5 eV, it stays there longest from 3.28 eV, and that stretch ends at 3.48 eV. It is over 1 at the plasmon, so no clear window, in which it would stay under 1, opens there.", "Between 0.5 and 5 eV, a small sphere of it in water absorbs with its most prominent peak at 2.07 eV, where its cross-section for each volume is 106 μm² per μm³ and ε is −3.4 + 2.1i. The sphere's plasmon needs ε₁ near −3.5 and a small ε₂.", "The remaining notes are on the crystal's structure and ground state.", "Another structure of this formula, one from Alexandria in space group P6_3/mmc, lies 74 meV per atom below the crystal."]}, "run_times": {"this_property": ["r²SCAN+rVV10 single point with independent-particle optics (8 atoms, 500 k-points, 134 bands, k·p interpolation between the k-points): 41 s on 4 vCPUs (AMD EPYC)."]}}